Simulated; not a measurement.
{"formula": "CrNb3Se6", "space_group": "P6_322", "property": "orbital make-up of the electronic states", "method": {"name": "r²SCAN, with Löwdin's projections of the states", "program": "our DFT code", "known_error": "In our tests on 61 crystals, our DFT code and VASP agreed within 0.05 eV on a centre and 1 point on a share nine times in ten, but another choice of orbitals often changes a share by 10 to 60% of itself, and typically moves a centre by 0.1 eV, or by 0.3 for an early metal's d and 0.7 for a metal's p."}, "notes": ["Our DFT code projects the states on free atoms' orbitals, made orthogonal by Löwdin's method, and our own script averages over energy, so counts and shares are approximate.", "A shell's centre is the mean energy of the middle 80% of its filled states, over all its element's atoms, and its marks are the means around their 10% and 90% points. Its count includes its share of the bonds, so a formally empty shell has one too.", "Energies are from the Fermi level, and states are counted down to −17 eV. A shell may have gaps between its marks, so its centre is a mean and needn't be a level. Weight in a distant band can pull a mark far out, and the centre too.", "Densities of states are of both spins, and are converged to about 5%, except beside narrow peaks and in dips. Those at the Fermi level are averaged over about 0.1 eV, so beside a steep edge they take in its tail.", "The rest of the states lies in shells that aren't named, such as most elements' outer s, or in no orbital, as between the atoms. Most metals' empty p shells aren't projected on, so their neighbours' counts and shares take in part of that weight.", "These states are calculated without spin–orbit coupling, which would split Se 4p.", "The remaining notes are on the crystal's structure and ground state.", "Without a U, r²SCAN can turn an insulating sulfide or selenide with moments into a metal, as r²SCAN did GaV₄S₈ in our tests, though most such metals had no gap in HSE06 either.", "r²SCAN can give a metal moments that are too large, or that the real one lacks, and can choose the wrong order."], "values": {"filled_shells": {"Cr 3d": {"electrons_per_atom": 4.8, "centre_eV": -2.86, "lower_mark_eV": -5.4, "upper_mark_eV": -1.1}, "Nb 4d": {"electrons_per_atom": 4.2, "centre_eV": -2.98, "lower_mark_eV": null, "upper_mark_eV": -0.6}, "Se 4p": {"electrons_per_atom": 4.4, "centre_eV": -3.98, "lower_mark_eV": -5.9, "upper_mark_eV": -2.0}}, "states_at_the_fermi_level_per_eV_per_atom": 0.23, "mean_states_per_eV_per_atom_in_ranges_from_the_fermi_level": {"−1.5 to 0 eV": 0.42, "−0.3 to 0 eV": 0.16, "0 to 0.3 eV": 0.33, "0 to 1.5 eV": 0.33}, "shares_at_the_fermi_level_percent": {"Nb 4d": 49, "Cr 3d": 25, "Se 4p": 20, "the rest": 6}, "states_at_the_fermi_level_per_eV_per_atom_of_its_element": {"Cr 3d": 0.57, "Nb 4d": 0.37, "Se 4p": 0.074}}, "structure": {"cell": {"a": 6.041, "c": 12.855}, "sites": [["Cr", "2c", "1/3", "2/3", 0.25], ["Nb", "2a", 0, 0, 0], ["Nb", "4f", "1/3", "2/3", 0.5011], ["Se", "12i", 0.002, 0.3327, 0.8704]], "relaxed_in": "r²SCAN", "starting_structure": "a calculated one from the Materials Project"}, "ground_state": {"method": "r²SCAN", "program": "our DFT code", "energy_above_hull_meV_per_atom": 0, "magnetic_order": "ferromagnetic"}, "notes_on_the_results": {"notes": ["Part of Nb 4d lies far down, among the s bands, which pull its lower mark down to −8.3 eV, so that isn't given as a value.", "Within 1.5 eV of the Fermi level the density of states, per eV and atom and averaged over about 0.1 eV, is highest (0.88) at the upper end of that range. Within 1.5 eV of the Fermi level it is lowest (0.041) at +0.75 eV."]}, "run_times": {"this_property": ["Our DFT code, r²SCAN single point with density of states (20 atoms, 147 k-points, 845-point k-mesh for the density of states, spin-polarised): 3.6 min on 16 vCPUs (AMD EPYC)."]}}